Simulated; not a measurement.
{"material": "amorphous Sc₀.₉La₀.₁O₁.₅ on GaN", "family": "amorphous insulators on GaN and silicon carbide", "design": {"channel": "GaN", "host": "Sc", "guest": "La", "share": 0.1, "nitrogen": 0}, "what": "one cell of amorphous Sc₀.₉La₀.₁O₁.₅", "formula": "La4Sc38O63", "method": "Quenched from the melt with the learned potential PET-MAD, which also gave the vibrations, and relaxed with its cell in r²SCAN (our DFT code). The gap with vibrations is from one snapshot, so its difference from the gap at rest is noisy. A gap is at Γ. It passes over one filled level for every 20 anions, and up to as many empty ones that are spread over fewer than ten atoms. Our DFT code is version 0.2.0, and VASP is version 6.6.1, in our patched build r10. PET-MAD gives forces in two ways, as the gradient of its energy and by a quicker direct prediction, which needn't agree with it. This cell was quenched with the gradient, and the glasses in the method's own check against measurements with the direct forces. The optical permittivity is from r²SCAN in VASP.", "check_against_measurements": {"summary": "Barriers for holes were compared with 18 photoemission values from three groups, mostly of simple oxides on GaN. A change of insulator within one group's values was 0.63 eV off, against 1.03 eV for predicting no change, but among the metal oxides alone it was hardly better than predicting no change. Barriers for electrons failed the same check (1.6 eV off, no better than no change), and oxynitrides, the interface's own dipole and the other properties are unchecked.", "properties": {"barrier for holes": {"bar": "missed, with an error in a change of 0.63 eV, where 0.5 was allowed and predicting no change gives 1.03", "least_change_taken_as_resolved": "0.65 eV"}}, "failed": {"barrier for electrons": "an error in a change of 1.63 eV, against a bar of 0.50 and 1.60 for predicting no change"}}, "known_limit": "Against 12 measured cases on GaN and SiC, ten of this method's conduction edges were within about 0.8 eV, as often high as low. MgO's was about 3 eV too low, and that of an oxide of Al and Ti 1.5 eV too high. So a change in the barrier for electrons between insulators was no better than predicting none.", "caveats": ["By our own rule, a cell is partly crystallised if its cations' strongest Bragg peak is over half a perfect crystal's. Glassy ones have 0.15 to 0.4 of it, and some lie between.", "The hybrid's gaps of these glasses can miss those of real films by about 2 eV either way. Silica's is 9.9 eV against a measured 8.9 (Afanas'ev and Stesmans, 2000), and MgO's barriers on GaN are 2.3 eV for holes and 0.1 for electrons, against a measured 1.2 and 2.8 (Supardan and colleagues, 2019)."], "quench_ps": 13.8, "partly_crystallised": false, "density_g_cm3": 3.813, "optical_permittivity_zz": 4.077, "gap_ev": {"r2scan": 4.319, "hse06": 5.435, "dielectric_dependent_pbe0": 6.14, "dielectric_dependent_pbe0_with_vibrations": 5.868}, "cations": {"La": {"anions_around": 7.25, "median_bond_angstrom": 2.54}, "Sc": {"anions_around": 5.447, "median_bond_angstrom": 2.091}}, "largest_force_left_ev_angstrom": 0.013, "structure_from_learned_potential": {"lattice_angstrom": [[11.273, 0.0, 0.0], [0.0, 11.273, 0.0], [0.0, 0.0, 11.273]], "sites_fractional": [["Sc", 0.3736, 0.0908, 0.5965], ["O", 0.2827, 0.0586, 0.0104], ["Sc", 0.9663, 0.4109, 0.2388], ["Sc", 0.3936, 0.3252, 0.2602], ["La", 0.0804, 0.0346, 0.6305], ["Sc", 0.8124, 0.8349, 0.6312], ["O", 0.5427, 0.4364, 0.9118], ["Sc", 0.9347, 0.9206, 0.8839], ["Sc", 0.3883, 0.8069, 0.318], ["O", 0.9706, 0.0899, 0.8967], ["Sc", 0.8948, 0.2394, 0.8111], ["O", 0.7439, 0.9113, 0.4984], ["O", 0.5394, 0.1742, 0.6442], ["O", 0.0902, 0.5484, 0.2907], ["O", 0.5573, 0.1668, 0.8812], ["O", 0.122, 0.6251, 0.5569], ["O", 0.9592, 0.8879, 0.7124], ["Sc", 0.5611, 0.6468, 0.5534], ["O", 0.9247, 0.498, 0.0709], ["O", 0.7715, 0.5979, 0.867], ["Sc", 0.208, 0.2028, 0.0985], ["Sc", 0.6135, 0.6818, 0.2236], ["O", 0.0574, 0.8331, 0.9781], ["La", 0.7323, 0.4278, 0.008], ["Sc", 0.219, 0.2944, 0.7702], ["O", 0.264, 0.9409, 0.5225], ["Sc", 0.7471, 0.5106, 0.716], ["O", 0.5248, 0.7063, 0.83], ["O", 0.3363, 0.4537, 0.1545], ["O", 0.8513, 0.5165, 0.3294], ["O", 0.7134, 0.8994, 0.7704], ["O", 0.2504, 0.1149, 0.7516], ["Sc", 0.3399, 0.8167, 0.6205], ["O", 0.0576, 0.809, 0.2436], ["Sc", 0.2484, 0.5912, 0.2015], ["O", 0.3851, 0.6301, 0.6245], ["Sc", 0.6965, 0.906, 0.1212], ["Sc", 0.5962, 0.2098, 0.4697], ["Sc", 0.699, 0.1668, 0.2221], ["O", 0.0539, 0.0232, 0.4274], ["O", 0.728, 0.6745, 0.6186], ["O", 0.2176, 0.3319, 0.9499], ["Sc", 0.3786, 0.406, 0.9863], ["Sc", 0.4402, 0.7356, 0.9964], ["O", 0.2893, 0.8251, 0.9986], ["Sc", 0.449, 0.5525, 0.7842], ["O", 0.5771, 0.4928, 0.6651], ["O", 0.4308, 0.9532, 0.6985], ["Sc", 0.0855, 0.696, 0.3912], ["O", 0.9254, 0.7531, 0.4673], ["O", 0.8269, 0.0451, 0.1684], ["O", 0.7979, 0.3159, 0.2127], ["O", 0.2708, 0.68, 0.3778], ["Sc", 0.6916, 0.429, 0.3151], ["Sc", 0.5884, 0.9451, 0.4236], ["O", 0.6371, 0.5999, 0.4013], ["O", 0.2291, 0.1687, 0.5196], ["O", 0.5636, 0.2899, 0.3063], ["Sc", 0.6867, 0.7516, 0.8848], ["Sc", 0.4685, 0.1002, 0.0223], ["Sc", 0.3122, 0.9582, 0.8594], ["O", 0.1416, 0.6055, 0.0587], ["O", 0.0506, 0.3023, 0.1102], ["O", 0.811, 0.8488, 0.9885], ["Sc", 0.2197, 0.0484, 0.3719], ["Sc", 0.1815, 0.7061, 0.9057], ["O", 0.7437, 0.3425, 0.7729], ["O", 0.8293, 0.2524, 0.9773], ["O", 0.6996, 0.0967, 0.3816], ["O", 0.9277, 0.1875, 0.6361], ["O", 0.8904, 0.4891, 0.5978], ["Sc", 0.0696, 0.4484, 0.9714], ["O", 0.3422, 0.5909, 0.926], ["Sc", 0.9407, 0.1551, 0.0731], ["La", 0.8956, 0.9367, 0.3428], ["O", 0.4018, 0.2519, 0.09], ["Sc", 0.1726, 0.918, 0.1118], ["O", 0.5954, 0.0581, 0.1305], ["Sc", 0.8867, 0.3156, 0.5231], ["O", 0.0761, 0.5815, 0.8344], ["O", 0.4152, 0.6915, 0.183], ["O", 0.4861, 0.944, 0.9221], ["Sc", 0.2741, 0.5474, 0.5153], ["O", 0.0881, 0.0683, 0.1443], ["O", 0.0083, 0.3192, 0.3962], ["Sc", 0.0538, 0.5107, 0.6783], ["O", 0.3237, 0.4168, 0.4039], ["O", 0.6116, 0.7544, 0.0518], ["O", 0.6363, 0.5168, 0.1705], ["O", 0.2484, 0.2161, 0.2832], ["Sc", 0.1809, 0.3116, 0.4381], ["O", 0.2848, 0.9313, 0.2544], ["O", 0.7792, 0.7816, 0.2269], ["La", 0.941, 0.7009, 0.1057], ["O", 0.7199, 0.3393, 0.4801], ["O", 0.4643, 0.0769, 0.4423], ["Sc", 0.5583, 0.3088, 0.7711], ["O", 0.2349, 0.8246, 0.7656], ["O", 0.3785, 0.3684, 0.7764], ["O", 0.0322, 0.3542, 0.8053], ["Sc", 0.5754, 0.0158, 0.7826], ["O", 0.4829, 0.8023, 0.4915], ["O", 0.1819, 0.4021, 0.6095], ["Sc", 0.8211, 0.6147, 0.4658], ["O", 0.562, 0.859, 0.2742]]}, "structure_after_r2scan": {"lattice_angstrom": [[11.525, 0.112, 0.211], [0.112, 11.049, 0.136], [0.211, 0.136, 11.196]], "sites_fractional": [["Sc", 0.3724, 0.0942, 0.5887], ["O", 0.2778, 0.0643, 0.0129], ["Sc", 0.9641, 0.4109, 0.2452], ["Sc", 0.3995, 0.3221, 0.2655], ["La", 0.0863, 0.0274, 0.6413], ["Sc", 0.8152, 0.824, 0.6215], ["O", 0.5431, 0.4358, 0.9135], ["Sc", 0.9354, 0.9164, 0.8862], ["Sc", 0.3816, 0.8121, 0.3258], ["O", 0.9747, 0.0886, 0.8996], ["Sc", 0.8986, 0.2423, 0.8132], ["O", 0.7403, 0.8822, 0.4762], ["O", 0.5391, 0.1711, 0.6448], ["O", 0.0973, 0.534, 0.3029], ["O", 0.5513, 0.16, 0.8823], ["O", 0.1249, 0.6268, 0.5656], ["O", 0.9496, 0.8836, 0.7132], ["Sc", 0.5597, 0.6425, 0.5491], ["O", 0.9227, 0.5014, 0.0701], ["O", 0.7709, 0.5986, 0.8429], ["Sc", 0.2084, 0.2067, 0.1058], ["Sc", 0.5765, 0.6666, 0.2098], ["O", 0.0566, 0.8342, 0.9825], ["La", 0.7359, 0.4364, 0.9972], ["Sc", 0.2248, 0.2985, 0.7782], ["O", 0.2727, 0.9416, 0.516], ["Sc", 0.7501, 0.505, 0.6936], ["O", 0.5275, 0.7092, 0.8255], ["O", 0.3481, 0.4582, 0.1604], ["O", 0.8486, 0.5367, 0.3246], ["O", 0.7026, 0.8941, 0.7543], ["O", 0.2513, 0.1194, 0.7515], ["Sc", 0.3411, 0.8184, 0.6238], ["O", 0.0666, 0.8049, 0.2442], ["Sc", 0.247, 0.5913, 0.2065], ["O", 0.3854, 0.6303, 0.6275], ["Sc", 0.697, 0.9002, 0.126], ["Sc", 0.6035, 0.2091, 0.4705], ["Sc", 0.7008, 0.1703, 0.2159], ["O", 0.0546, 0.0179, 0.4408], ["O", 0.7293, 0.6659, 0.5885], ["O", 0.2229, 0.3366, 0.9593], ["Sc", 0.3813, 0.4065, 0.9904], ["Sc", 0.4386, 0.7484, 0.9876], ["O", 0.2826, 0.8279, 0.9978], ["Sc", 0.4526, 0.5533, 0.786], ["O", 0.5772, 0.4893, 0.6612], ["O", 0.425, 0.9552, 0.6991], ["Sc", 0.0817, 0.6874, 0.4007], ["O", 0.93, 0.7606, 0.4644], ["O", 0.8277, 0.0426, 0.1608], ["O", 0.8076, 0.3142, 0.2256], ["O", 0.2677, 0.6808, 0.3809], ["Sc", 0.6991, 0.4329, 0.3195], ["Sc", 0.5896, 0.9411, 0.4143], ["O", 0.6177, 0.6037, 0.3848], ["O", 0.2261, 0.1693, 0.5165], ["O", 0.5712, 0.2925, 0.3082], ["Sc", 0.6861, 0.7518, 0.8783], ["Sc", 0.4667, 0.093, 0.028], ["Sc", 0.3067, 0.967, 0.8601], ["O", 0.1421, 0.6012, 0.0649], ["O", 0.0495, 0.3034, 0.1128], ["O", 0.8075, 0.8423, 0.9854], ["Sc", 0.2105, 0.0529, 0.3711], ["Sc", 0.184, 0.7062, 0.9083], ["O", 0.7412, 0.3377, 0.7764], ["O", 0.8289, 0.2527, 0.9842], ["O", 0.706, 0.0929, 0.3782], ["O", 0.9311, 0.1781, 0.6452], ["O", 0.9057, 0.4591, 0.6176], ["Sc", 0.0718, 0.4484, 0.9766], ["O", 0.3443, 0.598, 0.9267], ["Sc", 0.9454, 0.1556, 0.0732], ["La", 0.9074, 0.9535, 0.3374], ["O", 0.402, 0.248, 0.0962], ["Sc", 0.1703, 0.9159, 0.1185], ["O", 0.5999, 0.0574, 0.1289], ["Sc", 0.8874, 0.3076, 0.5276], ["O", 0.0827, 0.5827, 0.8396], ["O", 0.4054, 0.6978, 0.1804], ["O", 0.4767, 0.9377, 0.9238], ["Sc", 0.2766, 0.5467, 0.5231], ["O", 0.0846, 0.0679, 0.1639], ["O", 0.008, 0.3128, 0.3981], ["Sc", 0.0542, 0.5061, 0.6863], ["O", 0.3271, 0.4164, 0.4078], ["O", 0.609, 0.7513, 0.0488], ["O", 0.6356, 0.5062, 0.1659], ["O", 0.2457, 0.2234, 0.2853], ["Sc", 0.178, 0.3203, 0.4372], ["O", 0.2856, 0.9376, 0.2527], ["O", 0.7878, 0.7854, 0.2409], ["La", 0.9456, 0.7002, 0.1122], ["O", 0.7223, 0.3397, 0.4862], ["O", 0.473, 0.0821, 0.4391], ["Sc", 0.5612, 0.3081, 0.7723], ["O", 0.2262, 0.838, 0.7656], ["O", 0.3823, 0.371, 0.7826], ["O", 0.0399, 0.3497, 0.8175], ["Sc", 0.5676, 0.0141, 0.7758], ["O", 0.4817, 0.805, 0.4913], ["O", 0.187, 0.4004, 0.6156], ["Sc", 0.7869, 0.6857, 0.4007], ["O", 0.5593, 0.8516, 0.2684]]}, "run_times": ["r²SCAN and HSE06 on the channel's crystal in our DFT code (4 atoms): 11 s on 16 vCPUs (Intel Xeon).", "melt and quench of the insulator on the channel with PET-MAD, 10 runs (287 atoms): 1,074 to 1,671 s each on 16 vCPUs (AMD EPYC, Intel Xeon).", "r²SCAN relaxation of the stack in our DFT code, 10 runs (377 atoms): 368 to 923 s each on 16 vCPUs (Intel Xeon).", "melt, quench and vibrations of the glass with PET-MAD, on its energy's gradient, 6 runs (105 atoms): 2,249 to 2,379 s each on 4 vCPUs (Intel Xeon).", "r²SCAN relaxation of the glass in our DFT code, 6 runs (105 atoms): 105 to 417 s each on 16 vCPUs (AMD EPYC, Intel Xeon).", "levels of the glass in our DFT code, once with HSE06 and twice with dielectric-dependent PBE0, 6 runs (105 atoms): 243 to 606 s each on 16 vCPUs (AMD EPYC, Intel Xeon)."]}